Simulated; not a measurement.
{"formula": "Am(SO4)2·4H2O", "space_group": "Fddd", "property": "magnetic ground state among collinear orders", "method": {"name": "r²SCAN+rVV10", "program": "dft", "known_error": "On compounds of Ce, Yb and the actinides in our tests, it told rightly whether a magnet has a net moment or is an antiferromagnet in 29 of 41, and gave moments to 30 of 43 that have no magnetic order."}, "notes": ["The moments are spins alone, and a site's is that within a sphere whose radius is about 0.4 of its atom's shortest bond.", "The values with spin–orbit coupling rest on a further run, with no atom moved and the spins started along c. All the others leave it out.", "Nearly all the compounds of Am from which the hull is built are copies of like elements' compounds, so a missing competing phase is likelier than usual.", "A partly filled 5f shell has several states in r²SCAN, and a calculation can end in one that is up to 0.1 eV per atom above the lowest, with another gap and another ranking of the magnetic orders. In our tests against measurement, r²SCAN bound trivalent americium too weakly, by about 0.8 eV for each Am atom, and tetravalent by 0.4. So it can make americium divalent where it really isn't.", "The moments on americium are the spins alone, without the orbital moment, which opposes the spin and is usually as large or larger. The real moments on americium, and their order, may be quite different, or they may vanish.", "r²SCAN puts the filled 5f levels of americium too high and the empty ones too low, so the real gap may be much wider than r²SCAN's, as it was by 1.5 to 2 eV in our tests of three dioxides."], "caution": "Some of these results are doubtful; see the notes after them.", "structure": {"origin_choice": 2, "cell": {"a": 5.518, "b": 12.139, "c": 26.384}, "sites": [["Am", "8a", 0.125, 0.125, 0.125], ["H", "32h", 0.0539, -0.0002, 0.305], ["H", "32h", 0.1276, 0.35, 0.9801], ["S", "16g", 0.125, 0.125, 0.4285], ["O", "32h", 0.0932, 0.3601, 0.7097], ["O", "32h", 0.106, 0.0265, 0.8548], ["O", "32h", 0.1017, 0.3185, 0.304]], "relaxed_in": "r²SCAN+rVV10", "starting_structure": "a guess, made by putting other elements into another crystal's structure, with its cell estimated from like compounds, by learned potentials and a fit to DFT's volumes"}, "values": {"magnetic_order": "ferromagnetic", "kind_of_order_is_decided_in_this_method": false, "net_moment_μB_per_formula_unit": 5.0, "magnetisation_T": 0.26, "site_moments_μB": {"Am": 4.74}, "with_spin_orbit": {"sizes_of_spin_moments_μB": {"Am": 4.5}, "net_spin_moment_μB_per_formula_unit": 4.81}, "without_it_on_the_same_k_points": {"sizes_of_spin_moments_μB": {"Am": 4.74}, "net_spin_moment_μB_per_formula_unit": 5.0}, "list_of_orders": [{"order": "parallel spins", "energy_meV_per_magnetic_atom": 0}, {"order": "spins opposed in none of the Am–Am pairs at 5.52 Å, none at 6.67 Å and half at 7.39 Å", "energy_meV_per_magnetic_atom": 0.6}, {"order": "spins opposed in none of the Am–Am pairs at 5.52 Å, none at 6.67 Å and all at 7.39 Å", "energy_meV_per_magnetic_atom": 1.3}, {"order": "spins opposed in all of the Am–Am pairs at 5.52 Å, half at 6.67 Å and 3/4 at 7.39 Å", "energy_meV_per_magnetic_atom": 1.4}]}, "ground_state": {"method": "r²SCAN+rVV10", "program": "dft", "energy_above_hull_meV_per_atom": 10}, "notes_on_the_results": {"notes": ["A run with spin–orbit coupling can settle in several states, so it was started both afresh and from the saved density of a run without the coupling. The start from the density gives the values with the coupling, since it ended 32 meV per Am atom below the fresh start, which had a gap of 0.33 eV. These starts can't rule out a still lower state. Each run that read the density was on the DFT code, and its time includes a repeat of the run that saved it.", "By their coarse meshes of k-points, the list's energies can be several meV off.", "The magnetic order is undecided, since the lowest states are too close to rank with confidence. One of them has opposed spins and no net moment, and the values are for another.", "This is the lowest state found from six collinear starts. The list's distances and energies, per Am, are from rougher runs with fewer k-points, on the structure to which parallel spins first relaxed. With the two compared states relaxed and with the full k-points, the best other state lies 0.3 meV per Am higher. In the rougher runs, an opposed order at +1.4 meV per Am has a gap in r²SCAN+rVV10 that is 0.06 eV wider than parallel spins'. The list leaves out further states, from +2.0 up.", "Parallel spins gain 9.9 meV per Am by a distortion that changes the crystal's symmetry, to which an opposed order led, and the comparison allows for that. Much of that gain may come from another filling of the f orbitals, and not from the atoms' moves.", "A distortion to a lower symmetry shifts atoms by up to 0.03 Å, which is averaged out in the structure that is given."]}}